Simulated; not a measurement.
{"material": "amorphous Ta₀.₆Zr₀.₄O₂.₃ on 4H-SiC", "family": "amorphous insulators on GaN and silicon carbide", "design": {"channel": "4H-SiC", "host": "Ta", "guest": "Zr", "share": 0.4, "nitrogen": 0}, "what": "one cell of amorphous Ta₀.₆Zr₀.₄O₂.₃", "formula": "Ta18Zr12O69", "method": "Quenched from the melt with the learned potential PET-MAD, which also gave the vibrations, and relaxed with its cell in r²SCAN (our DFT code). The gap with vibrations is from one snapshot, so its difference from the gap at rest is noisy. A gap is at Γ. It passes over one filled level for every 20 anions, and up to as many empty ones that are spread over fewer than ten atoms. The optical permittivity is from r²SCAN in VASP.", "check_against_measurements": {"summary": "Barriers for holes were compared with 18 photoemission values from three groups, mostly of simple oxides on GaN. A change of insulator within one group's values was 0.63 eV off, against 1.03 eV for predicting no change, but among the metal oxides alone it was hardly better than predicting no change. Barriers for electrons failed the same check (1.6 eV off, no better than no change), and oxynitrides, the interface's own dipole and the other properties are unchecked.", "properties": {"barrier for holes": {"bar": "missed, with an error in a change of 0.63 eV, where 0.5 was allowed and predicting no change gives 1.03", "least_change_taken_as_resolved": "0.65 eV"}}, "failed": {"barrier for electrons": "an error in a change of 1.63 eV, against a bar of 0.50 and 1.60 for predicting no change"}}, "known_limit": "Against 12 measured cases on GaN and SiC, ten of this method's conduction edges were within about 0.8 eV, as often high as low. MgO's was about 3 eV too low, and that of an oxide of Al and Ti 1.5 eV too high. So a change in the barrier for electrons between insulators was no better than predicting none.", "caveats": ["By our own rule, a cell is partly crystallised if its cations' strongest Bragg peak is over half a perfect crystal's. Glassy ones have 0.15 to 0.4 of it, and some lie between.", "The hybrid's gaps of these glasses can miss those of real films by about 2 eV either way. Silica's is 9.9 eV against a measured 8.9 (Afanas'ev and Stesmans, 2000), and MgO's barriers on GaN are 2.3 eV for holes and 0.1 for electrons, against a measured 1.2 and 2.8 (Supardan and colleagues, 2019)."], "quench_ps": 13.8, "partly_crystallised": false, "density_g_cm3": 6.466, "optical_permittivity_zz": 4.148, "gap_ev": {"r2scan": 4.078, "hse06": 5.172, "dielectric_dependent_pbe0": 5.857, "dielectric_dependent_pbe0_with_vibrations": 5.368}, "cations": {"Ta": {"anions_around": 5.722, "median_bond_angstrom": 1.979}, "Zr": {"anions_around": 6.417, "median_bond_angstrom": 2.117}}, "largest_force_left_ev_angstrom": 0.244, "structure_from_learned_potential": {"lattice_angstrom": [[11.339, 0.0, 0.0], [0.0, 11.339, 0.0], [0.0, 0.0, 11.339]], "sites_fractional": [["O", 0.059, 0.7448, 0.3814], ["Zr", 0.6256, 0.7883, 0.9702], ["O", 0.1993, 0.8927, 0.2791], ["O", 0.4412, 0.5559, 0.4369], ["Zr", 0.703, 0.7808, 0.5406], ["O", 0.0187, 0.5899, 0.6803], ["O", 0.8275, 0.5264, 0.2334], ["Zr", 0.2096, 0.293, 0.2636], ["O", 0.5837, 0.9229, 0.5779], ["O", 0.2612, 0.7645, 0.0595], ["Ta", 0.4703, 0.1377, 0.3764], ["O", 0.5021, 0.9268, 0.8192], ["O", 0.338, 0.029, 0.0527], ["O", 0.02, 0.3135, 0.6756], ["O", 0.1536, 0.2825, 0.884], ["Ta", 0.8362, 0.609, 0.8108], ["Ta", 0.306, 0.4679, 0.0262], ["Ta", 0.1152, 0.5848, 0.3085], ["O", 0.8682, 0.7936, 0.2478], ["Ta", 0.1677, 0.32, 0.728], ["O", 0.3801, 0.8095, 0.5146], ["O", 0.3448, 0.6694, 0.7239], ["O", 0.1143, 0.0796, 0.6737], ["Ta", 0.2181, 0.1056, 0.534], ["O", 0.5229, 0.9147, 0.059], ["O", 0.147, 0.7661, 0.8329], ["O", 0.8186, 0.6981, 0.6726], ["O", 0.256, 0.397, 0.426], ["O", 0.9179, 0.1248, 0.0407], ["O", 0.2251, 0.4738, 0.6951], ["O", 0.9406, 0.6595, 0.9245], ["O", 0.3695, 0.1544, 0.878], ["Ta", 0.4583, 0.8559, 0.6541], ["O", 0.0164, 0.3029, 0.2676], ["O", 0.611, 0.125, 0.956], ["O", 0.6757, 0.2838, 0.6392], ["O", 0.4052, 0.4665, 0.8978], ["O", 0.8656, 0.3729, 0.5156], ["O", 0.0519, 0.6585, 0.1768], ["O", 0.8419, 0.8901, 0.5261], ["Zr", 0.8409, 0.2653, 0.6953], ["Ta", 0.4428, 0.6209, 0.2783], ["Ta", 0.1496, 0.932, 0.7689], ["O", 0.1476, 0.0131, 0.9072], ["O", 0.4812, 0.7018, 0.9235], ["O", 0.7301, 0.0108, 0.1267], ["Zr", 0.8504, 0.3765, 0.3336], ["O", 0.6777, 0.3797, 0.3875], ["Ta", 0.9613, 0.984, 0.5836], ["Zr", 0.88, 0.5416, 0.558], ["O", 0.1747, 0.5457, 0.9683], ["O", 0.9697, 0.012, 0.2833], ["O", 0.3746, 0.2229, 0.2728], ["O", 0.2719, 0.239, 0.6287], ["O", 0.8434, 0.4546, 0.7534], ["O", 0.1866, 0.467, 0.2124], ["O", 0.4038, 0.5359, 0.1431], ["Zr", 0.3348, 0.8846, 0.1593], ["Ta", 0.77, 0.062, 0.9698], ["O", 0.6026, 0.5887, 0.2789], ["O", 0.9778, 0.9183, 0.7333], ["O", 0.2858, 0.312, 0.0759], ["Ta", 0.9569, 0.1549, 0.198], ["O", 0.749, 0.9125, 0.9059], ["O", 0.4415, 0.9928, 0.2708], ["O", 0.3659, 0.052, 0.486], ["O", 0.144, 0.8, 0.6175], ["Ta", 0.6067, 0.3887, 0.536], ["O", 0.9993, 0.5132, 0.4041], ["O", 0.6842, 0.7476, 0.1271], ["O", 0.27, 0.667, 0.32], ["O", 0.6845, 0.6273, 0.8725], ["O", 0.0392, 0.8665, 0.083], ["O", 0.1082, 0.9705, 0.4855], ["Zr", 0.611, 0.9357, 0.2398], ["O", 0.1347, 0.1569, 0.1522], ["Ta", 0.328, 0.4864, 0.5366], ["O", 0.6603, 0.8088, 0.3654], ["Zr", 0.4917, 0.5924, 0.7926], ["O", 0.5638, 0.7235, 0.6717], ["O", 0.8162, 0.2236, 0.2475], ["O", 0.8873, 0.1264, 0.5872], ["O", 0.4882, 0.2699, 0.478], ["O", 0.4641, 0.4533, 0.6382], ["Zr", 0.2179, 0.8073, 0.4463], ["Ta", 0.7536, 0.6692, 0.2695], ["Zr", 0.1017, 0.7109, 0.0069], ["Ta", 0.1704, 0.6556, 0.6967], ["O", 0.3042, 0.9424, 0.7046], ["Ta", 0.0194, 0.8553, 0.2436], ["O", 0.8145, 0.1663, 0.8361], ["O", 0.8034, 0.655, 0.4374], ["O", 0.4623, 0.7763, 0.235], ["O", 0.2178, 0.619, 0.5269], ["O", 0.1638, 0.1875, 0.4105], ["Ta", 0.4713, 0.0399, 0.9352], ["O", 0.6232, 0.0852, 0.3425], ["Zr", 0.2209, 0.155, 0.9925], ["O", 0.6886, 0.5275, 0.5827]]}, "structure_after_r2scan": {"lattice_angstrom": [[11.533, 0.007, 0.101], [0.007, 10.97, 0.107], [0.101, 0.107, 11.077]], "sites_fractional": [["O", 0.041, 0.74, 0.4264], ["Zr", 0.6286, 0.7916, 0.9638], ["O", 0.196, 0.872, 0.298], ["O", 0.4395, 0.5328, 0.4353], ["Zr", 0.6937, 0.7642, 0.5459], ["O", 0.0176, 0.5848, 0.7065], ["O", 0.8309, 0.5198, 0.2317], ["Zr", 0.2297, 0.2709, 0.2372], ["O", 0.6017, 0.9363, 0.5488], ["O", 0.2635, 0.7557, 0.0649], ["Ta", 0.4612, 0.1506, 0.3674], ["O", 0.4949, 0.9546, 0.8057], ["O", 0.3271, 0.0271, 0.0552], ["O", 0.0021, 0.3271, 0.674], ["O", 0.1151, 0.2729, 0.8926], ["Ta", 0.8584, 0.6044, 0.8129], ["Ta", 0.3087, 0.4614, 0.004], ["Ta", 0.1457, 0.5366, 0.2941], ["O", 0.8696, 0.7876, 0.2494], ["Ta", 0.1401, 0.2907, 0.7297], ["O", 0.3806, 0.8184, 0.5133], ["O", 0.3467, 0.6581, 0.7361], ["O", 0.1389, 0.118, 0.6888], ["Ta", 0.2526, 0.0952, 0.5494], ["O", 0.5131, 0.9181, 0.0586], ["O", 0.1409, 0.7709, 0.8388], ["O", 0.8301, 0.6926, 0.6586], ["O", 0.2422, 0.4053, 0.3758], ["O", 0.9052, 0.1276, 0.0625], ["O", 0.2247, 0.4437, 0.7121], ["O", 0.9465, 0.6532, 0.943], ["O", 0.3472, 0.1508, 0.8656], ["Ta", 0.4673, 0.9037, 0.6316], ["O", 0.0317, 0.2845, 0.2913], ["O", 0.5979, 0.1413, 0.9621], ["O", 0.6617, 0.3065, 0.6404], ["O", 0.4264, 0.4632, 0.8946], ["O", 0.8663, 0.4309, 0.5365], ["O", 0.0712, 0.6657, 0.1976], ["O", 0.8269, 0.8926, 0.5121], ["Zr", 0.8262, 0.2868, 0.6962], ["Ta", 0.4463, 0.6006, 0.2744], ["Ta", 0.1347, 0.923, 0.7358], ["O", 0.1304, 0.9918, 0.8904], ["O", 0.4942, 0.698, 0.9175], ["O", 0.7141, 0.0155, 0.1382], ["Zr", 0.8607, 0.3851, 0.3558], ["O", 0.6856, 0.3945, 0.3994], ["Ta", 0.9449, 0.9975, 0.5304], ["Zr", 0.9419, 0.5975, 0.5363], ["O", 0.1924, 0.5585, 0.9204], ["O", 0.9762, 0.003, 0.3337], ["O", 0.4046, 0.2479, 0.2403], ["O", 0.257, 0.2705, 0.5847], ["O", 0.83, 0.4408, 0.8016], ["O", 0.1675, 0.4464, 0.1571], ["O", 0.3891, 0.5199, 0.1399], ["Zr", 0.329, 0.8785, 0.1682], ["Ta", 0.7588, 0.0798, 0.9796], ["O", 0.6014, 0.5718, 0.2581], ["O", 0.9776, 0.9375, 0.69], ["O", 0.2865, 0.2968, 0.0474], ["Ta", 0.959, 0.1455, 0.2218], ["O", 0.7459, 0.9309, 0.9085], ["O", 0.4289, 0.9945, 0.2858], ["O", 0.418, 0.0708, 0.5337], ["O", 0.1581, 0.7719, 0.6336], ["Ta", 0.5896, 0.4111, 0.5321], ["O", 0.0122, 0.5043, 0.3864], ["O", 0.683, 0.7558, 0.128], ["O", 0.2699, 0.6482, 0.322], ["O", 0.7061, 0.6528, 0.8612], ["O", 0.0459, 0.876, 0.102], ["O", 0.1305, 0.9733, 0.5191], ["Zr", 0.5978, 0.9317, 0.2438], ["O", 0.1307, 0.1397, 0.1513], ["Ta", 0.3226, 0.4361, 0.5406], ["O", 0.6515, 0.7932, 0.3632], ["Zr", 0.5094, 0.5959, 0.772], ["O", 0.554, 0.7614, 0.68], ["O", 0.827, 0.2182, 0.283], ["O", 0.8843, 0.1462, 0.5644], ["O", 0.4605, 0.3051, 0.4714], ["O", 0.4433, 0.4476, 0.6512], ["Zr", 0.2233, 0.7725, 0.461], ["Ta", 0.7486, 0.6642, 0.2657], ["Zr", 0.1001, 0.7243, 0.0146], ["Ta", 0.1896, 0.6246, 0.737], ["O", 0.2947, 0.9628, 0.6812], ["Ta", 0.0224, 0.8325, 0.2656], ["O", 0.8079, 0.1775, 0.8387], ["O", 0.7967, 0.6465, 0.4361], ["O", 0.4567, 0.7678, 0.2402], ["O", 0.2224, 0.5827, 0.5422], ["O", 0.2565, 0.1437, 0.385], ["Ta", 0.4617, 0.0526, 0.9368], ["O", 0.6091, 0.1008, 0.339], ["Zr", 0.1969, 0.1311, 0.9768], ["O", 0.6251, 0.5658, 0.6016]]}, "run_times": ["r²SCAN and HSE06 on the channel's crystal in our DFT code (8 atoms): 8 s on 16 vCPUs (Intel Xeon).", "melt, quench and vibrations of the glass with PET-MAD, 6 runs (99 atoms): 1,758 to 2,033 s each on 4 vCPUs (AMD EPYC).", "r²SCAN relaxation of the glass in our DFT code, 6 runs (99 atoms): 160 to 727 s each on 16 vCPUs (AMD EPYC, Intel Xeon).", "levels of the glass in our DFT code, once with HSE06 and twice with dielectric-dependent PBE0, 6 runs (99 atoms): 276 to 419 s each on 16 vCPUs (AMD EPYC, Intel Xeon).", "melt and quench of the insulator on the channel with PET-MAD, 10 runs (279 atoms): 811 to 1,523 s each on 16 vCPUs (AMD EPYC).", "r²SCAN relaxation of the stack in our DFT code, 10 runs (375 atoms): 249 to 514 s each on 16 vCPUs (Intel Xeon)."]}